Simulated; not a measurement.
{"formula": "Ba3ZrAs3", "space_group": "Cmce", "property": "orbital make-up of the electronic states", "method": {"name": "r²SCAN+rVV10, with Löwdin's projections of the states", "program": "our DFT code", "known_error": "In our tests on 61 crystals, our DFT code and VASP agreed within 0.05 eV on a centre and 1 point on a share nine times in ten, but another choice of orbitals often changes a share by 10 to 60% of itself, and typically moves a centre by 0.1 eV, or by 0.3 for an early metal's d and 0.7 for a metal's p."}, "notes": ["Our DFT code projects the states on free atoms' orbitals, made orthogonal by Löwdin's method, and our own script averages over energy, so counts and shares are approximate.", "A shell's centre is the mean energy of the middle 80% of its filled states, over all its element's atoms, and its marks are the means around their 10% and 90% points. Its count includes its share of the bonds, so a formally empty shell has one too.", "Energies are from the valence-band top, and states are counted down to −17 eV. A shell may have gaps between its marks, so its centre is a mean and needn't be a level. Weight in a distant band can pull a mark far out, and the centre too.", "The shares of the highest filled and the lowest empty state are means over any states that are degenerate with them. Those within 0.3 eV can differ, since a flatter band nearby can outweigh that state.", "The rest of the states lies in shells that aren't named, such as most elements' outer s, or in no orbital, as between the atoms. Most metals' empty p shells aren't projected on, so their neighbours' counts and shares take in part of that weight.", "The empty d shell of Ba is projected on for the shares, and not for the counts.", "The d shell of Ba is wide enough to take in part of the neighbours' states, so its weight in the filled states can be too high.", "These states are calculated without spin–orbit coupling, which would split Ba 5p."], "caution": "The crystal's structure or ground state is in some doubt; see the notes after the results.", "structure": {"cell": {"a": 19.843, "b": 7.207, "c": 13.411}, "sites": [["Ba", "8f", 0, 0.1565, 0.161], ["Ba", "16g", 0.1756, 0.1672, 0.8661], ["Zr", "8d", 0.415, 0, 0], ["As", "8f", 0, 0.2211, 0.4029], ["As", "16g", 0.1587, 0.2011, 0.6208]], "relaxed_in": "r²SCAN+rVV10", "starting_structure": "a calculated one from the Alexandria database"}, "values": {"filled_shells": {"Ba 5p": {"electrons_per_atom": 6.0, "centre_eV": -14.4, "lower_mark_eV": -14.7, "upper_mark_eV": -14.0}, "Zr 4d": {"electrons_per_atom": 3.2, "centre_eV": null, "lower_mark_eV": null, "upper_mark_eV": -0.1}, "As 4s": {"electrons_per_atom": 1.7, "centre_eV": -10.51, "lower_mark_eV": -11.3, "upper_mark_eV": -10.3}, "As 4p": {"electrons_per_atom": 4.6, "centre_eV": -2.53, "lower_mark_eV": -3.5, "upper_mark_eV": -1.8}}, "shares_within_0.3_eV_of_the_valence_band_top_percent": {"Zr 4d": 61, "Ba 5d": 25, "As 4p": 6, "As 4s": 1, "the rest": 7}, "shares_within_0.3_eV_of_the_conduction_band_bottom_percent": {"Ba 5d": 68, "Zr 4d": 20, "As 4p": 6, "As 4s": 1, "the rest": 5}, "shares_of_the_highest_filled_state_percent": {"Zr 4d": 73, "Ba 5d": 14, "As 4p": 4, "As 4s": 1, "the rest": 7}, "shares_of_the_lowest_empty_state_percent": {"Ba 5d": 70, "As 4p": 14, "Zr 4d": 12, "the rest": 4}}, "ground_state": {"method": "r²SCAN+rVV10", "program": "our DFT code", "energy_above_hull_meV_per_atom": 53, "magnetic_order": "none"}, "notes_on_the_results": {"notes": ["Part of Zr 4d lies far down, among the s bands, which pull its lower mark down to −6.9 eV, and can pull its centre too, which comes out at −2.42 eV, so neither is given as a value.", "The highest energy at which Ba 5p holds most of the states is −14.15 eV, and the next band begins 2.95 eV above that.", "The remaining notes are on the crystal's structure and ground state.", "In r²SCAN+rVV10, a gap as narrow as this crystal's is often half the real one, or less."]}, "run_times": {"this_property": ["Our DFT code, r²SCAN+rVV10 single point with density of states, 2 runs (28 atoms, 108 k-points, 320-point k-mesh for the density of states): 5.4 to 8.1 min each on 16 vCPUs (Intel Xeon).", "Of these, the runs added for the analysis of the shells (methods run: r²SCAN+rVV10) used 86 vCPU-minutes.", "Of these, the runs added for the analysis of the band edges (methods run: r²SCAN+rVV10) used 2.2 vCPU-hours.", "A calculation may also rest on runs that weren't added for it."]}}